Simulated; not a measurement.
{"formula": "CsGeB3O7", "space_group": "Pna2_1", "property": "relaxed structure and ground state", "method": {"name": "r²SCAN", "program": "VASP 6.6.1", "in_general": "The crystal is relaxed with density functional theory in VASP, a plane-wave PAW code, using r²SCAN, a meta-GGA functional, with spin. DFT starts from a learned potential's guess (PET-MAD or PET-OMat) where that lies near the starting structure, and from the starting structure too where the guess goes far. A few collinear magnetic orders are tried wherever a moment survives, and the relaxation keeps the starting symmetry unless such an order lowers it. All this is at 0 K, for perfectly ordered crystals, without zero-point energy, spin–orbit coupling, a Hubbard U or long-range dispersion forces. VASP gives the energies, forces and stresses, and our own optimiser moves the atoms and the cell, with the stress corrected for the finite cutoff."}, "values": {"volume_Å3_per_atom": 13.83, "density_g_per_cm3": 3.5, "formation_energy_eV_per_atom": -2.391, "cohesive_energy_eV_per_atom": 5.95, "band_gap_eV": 5.44, "least_direct_gap_eV": 5.44, "magnetic_order": "none"}, "structure": {"cell": {"a": 9.608, "b": 9.846, "c": 7.016}, "sites": [["Cs", "4a", 0.0033, 0.171, 0], ["Ge", "4a", 0.2261, 0.3883, 0.488], ["B", "4a", 0.0417, 0.7184, 0.9533], ["B", "4a", 0.1509, 0.5643, 0.1925], ["B", "4a", 0.1724, 0.5086, 0.8618], ["O", "4a", 0.0745, 0.6744, 0.1481], ["O", "4a", 0.093, 0.6157, 0.8132], ["O", "4a", 0.1054, 0.8509, 0.9145], ["O", "4a", 0.1084, 0.2609, 0.4307], ["O", "4a", 0.1841, 0.5458, 0.3809], ["O", "4a", 0.1985, 0.4764, 0.0531], ["O", "4a", 0.2345, 0.4212, 0.7359]], "relaxed_in": "r²SCAN", "starting_structure": "a measured one from the Crystallography Open Database", "before_relaxation": {"space_group": "Pna2_1", "cell": {"a": 9.542, "b": 9.823, "c": 7.009}, "sites": [["Cs", "4a", 0.0035, 0.173, 0], ["Ge", "4a", 0.2301, 0.3904, 0.4883], ["B", "4a", 0.0394, 0.7178, 0.9548], ["B", "4a", 0.1524, 0.5646, 0.1914], ["B", "4a", 0.1749, 0.5109, 0.8611], ["O", "4a", 0.0742, 0.6744, 0.1482], ["O", "4a", 0.0919, 0.6163, 0.8131], ["O", "4a", 0.1014, 0.8522, 0.9145], ["O", "4a", 0.1125, 0.2635, 0.432], ["O", "4a", 0.1875, 0.5469, 0.3796], ["O", "4a", 0.2008, 0.4781, 0.0514], ["O", "4a", 0.2386, 0.4247, 0.7342]]}}, "measured": ["Measured at an unlisted temperature: a = 9.542 Å, b = 9.823 Å and c = 7.009 Å (Kong et al., Inorganic Chemistry, 2008; COD 4306484). The relaxed volume is 1.0% larger. In the measured cell, the relaxed fractional coordinates put every atom within 0.06 Å of its measured place."], "notes_on_the_results": {"notes": ["Relaxed CsGeB₃O₇: space group Pna2_1, 48 atoms in the primitive cell, 13.83 Å³ per atom, 3.50 g/cm³", "Neighbours: Cs has 12 O at 3.00 to 3.89 Å and 1 Ge at 3.81 Å [2 more O at 4.21 to 4.24 Å]. Ge has 4 O (2 at 1.74 and 2 at 1.77 Å) [GeO₄ tetrahedron, angles 105 to 113°]. B1 has 4 O (1 at 1.46, 2 at 1.47 and 1 at 1.49 Å). B2 and B3 have 3 O at 1.35 to 1.40 Å. O1 and O2 have 2 B at 1.35 to 1.49 Å (123 to 125° apart) and 1 Cs at 3.00 to 3.18 Å. O3 and O5 have 1 B at 1.37 to 1.47 Å, 1 Ge at 1.74 to 1.77 Å (B–O–Ge 121 to 125°) and 2 Cs at 3.10 to 3.42 Å. O4 has 1 B at 1.46 Å, 1 Ge at 1.74 Å (B–O–Ge 121°) and 1 Cs at 3.31 Å. O6 has 2 B at 1.38 and 1.40 Å (118° apart) and 2 Cs at 3.29 and 3.56 Å. O7 has 1 B at 1.37 Å, 1 Ge at 1.77 Å (B–O–Ge 137°) and 3 Cs (1 at 3.31, 1 at 3.80 and 1 at 3.89 Å). The shortest Cs–B distance is 3.39 Å.", "Formation energy: −2.391 eV per atom, from bcc Cs (space group Im-3m), Ge (space group Fd-3m), α-rhombohedral B (space group R-3m) and O₂ molecules.", "Magnetism: no moments survive from a start with parallel spins.", "Band gap (r²SCAN): 5.44 eV, direct, at Γ."]}, "run_times": {"this_calculation": ["The learned potential PET-MAD, first guess at the structure, which DFT may not use (48 atoms): 22 s on 4 vCPUs (AMD EPYC).", "VASP, r²SCAN single point (48 atoms, 12 k-points, spin-polarised, light settings): 24 min on 4 vCPUs (AMD EPYC).", "VASP, r²SCAN single point (48 atoms, 45 k-points): 6.6 min on 16 vCPUs (Intel Xeon).", "The learned potential PET-OMat, finite-difference Hessian to precondition DFT's relaxation (48 atoms): 19 s on 4 vCPUs (AMD EPYC).", "VASP, r²SCAN relaxation (48 atoms, 12 k-points, 5 steps): 18 min on 16 vCPUs (AMD EPYC).", "VASP, r²SCAN single point with band energies (48 atoms, 16 k-points, bands at 51 k-points): 21 min on 16 vCPUs (Intel Xeon).", "Together these used 14 vCPU-hours."]}}